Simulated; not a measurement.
{"formula": "CaMg8Al4", "space_group": "I4/mmm", "property": "plasma frequency and Fermi velocity", "method": {"name": "r²SCAN", "program": "The DFT code and BoltzTraP2 26.3.1", "known_error": "In our tests on 28 metals, its plasma frequencies missed the measured ones by 13% in the median and were mostly too high, most of all in the magnets Fe and FeSn, at 1.7 and 2.6 times the measured."}, "notes": ["BoltzTraP2 interpolated the bands from 511 irreducible k-points. The sums over the Fermi surface are at 300 K, without spin–orbit coupling. The plasma frequency is Drude's, unscreened. All electrons are taken to have one mean free path λ, which isn't calculated. Correlations that make electrons heavier are left out."], "values": {"plasma_frequency_eV": 4.75, "rms_fermi_velocity_1e5_m_per_s": 6.91, "resistivity_times_mean_free_path_1e-16_ohm_m2": 16.4, "lowest_plasma_frequency_eV": 4.14, "highest_plasma_frequency_eV": 5.79, "resistivity_times_mean_free_path_along_best_axis_1e-16_ohm_m2": 11.9, "resistivity_times_mean_free_path_along_worst_axis_1e-16_ohm_m2": 20.2}, "structure": {"cell": {"a": 9.952, "c": 5.643}, "sites": [["Ca", "2a", 0, 0, 0], ["Mg", "8i", 0.3512, 0, 0], ["Mg", "8j", 0.2844, 0.5, 0], ["Al", "8f", 0.25, 0.25, 0.25]], "relaxed_in": "r²SCAN", "starting_structure": "a calculated one from the Alexandria database"}, "ground_state": {"method": "r²SCAN", "program": "dft", "energy_above_hull_meV_per_atom": 22, "magnetic_order": "none"}, "notes_on_the_results": {"notes": ["The plasma frequency is 4.14 eV in the ab plane and 5.79 along c, with a root mean square of 4.75. On their own k-mesh, these sums have 0.39 states per eV and atom at the Fermi level.", "The resistivity times λ is 20.2 × 10⁻¹⁶ Ω m² in the ab plane and 11.9 along c, with a harmonic mean of 16.4."]}, "run_times": {"this_property": ["r²SCAN single point with band energies (13 atoms, 160 k-points, bands at 36 k-points): 14 s on 4 vCPUs (AMD EPYC).", "r²SCAN single point with band energies, 6 runs (13 atoms, 160 k-points): from 9 s (bands at 84 k-points) to 15 s (bands at 320 k-points) on 16 vCPUs, summing to 75 s.", "BoltzTraP2, band interpolation and Boltzmann transport, 4 runs (13 atoms, 7 bands): from 6 s (36 irreducible k-points) to 8 s (511 irreducible k-points) on 4 vCPUs (AMD EPYC), summing to 28 s.", "Together these used 23 vCPU-minutes."]}}